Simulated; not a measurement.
{"formula": "Mg2VN3", "space_group": "C2/c", "property": "lattice thermal conductivity", "of": {"temperature_K": 300}, "method": {"name": "harmonic phonons by finite displacements in r²SCAN", "program": "Our DFT code for the forces and phonopy 4.13 for the interpolation, with our own scripts for the force constants and sums", "known_error": "In our tests of r²SCAN, 11 of 136 crystals with a measured structure had an imaginary mode, and in 7 crystals whose lowest mode was at 20i to 73i cm⁻¹, VASP's lay within 9 cm⁻¹ of it."}, "caution": "Some of these results are doubtful; see the notes after them.", "values": {"conductivity_W_per_m_K": null}, "structure": {"cell": {"a": 9.304, "b": 5.967, "c": 5.461, "beta": 118.22}, "sites": [["Mg", "8f", 0.1669, 0.0834, 0.0819], ["V", "4e", 0, 0.4157, 0.25], ["N", "4e", 0, 0.117, 0.25], ["N", "8f", 0.1505, 0.4347, 0.0602]], "relaxed_in": "r²SCAN", "starting_structure": "a guess, made by putting other elements into another crystal's structure, and relaxing or resizing it with learned potentials"}, "ground_state": {"method": "r²SCAN", "program": "our DFT code", "energy_above_hull_meV_per_atom": 21, "magnetic_order": "none"}, "notes_on_the_results": {"notes": ["No conductivity was calculated, since the Boltzmann equation needs every phonon to be real.", "There are imaginary modes at 3 of the 6 wavevectors that were calculated. The lowest calculated mode is 244i cm⁻¹ at Γ. It has 54% of its kinetic energy on V and 39% on N, and moves the atoms mostly along c. So the crystal would distort at 0 K, unless zero-point motion prevents it. Heat can make such a structure stable, which harmonic phonons can't show.", "The remaining notes are on the crystal's structure and ground state.", "The crystal lies 21 meV per atom above another structure of this formula, one from the Materials Project in space group Cmc2_1.", "At its size, the gap in r²SCAN is typically 20 to 40% too narrow, by our tests, and can be under half the real one."]}, "run_times": {"this_property": ["Our DFT code, r²SCAN single point, 85 runs: from 8 s (12 atoms, 384 k-points) to 84 s (24 atoms, 192 k-points) on 16 vCPUs, summing to 39 min.", "Our DFT code, r²SCAN DFPT permittivity and Born charges with their ground state (12 atoms, 180 k-points, further k-points of its own for the field's response): 24 s on 16 vCPUs (AMD EPYC).", "phonopy, phonon spectrum and thermal properties from given force constants (12 atoms): 6 s on 4 vCPUs (AMD EPYC).", "phonopy, phonon density of states from given force constants (12 atoms): 3 s on 4 vCPUs (AMD EPYC).", "Together these used 10 vCPU-hours."]}}